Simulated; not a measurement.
{"formula": "GeTe2", "space_group": "I-42d", "property": "Seebeck coefficient against doping and temperature", "of": {"carriers": "holes"}, "method": {"name": "Boltzmann equation at a constant relaxation time, on r²SCAN's bands with spin–orbit coupling and without rVV10", "program": "The DFT code and BoltzTraP2 26.3.1", "known_error": "In our tests on 18 doped crystals with gaps under 1 eV in r²SCAN, it missed 76 measured coefficients by 24 μV/K in the median, and nine in ten by under 100."}, "notes": ["BoltzTraP2 interpolated the bands from 167 k-points that symmetry leaves distinct, and misses further points near the edges by about 2 meV.", "Each mass is that of one parabolic band with as many holes and the same conductivity or Seebeck coefficient. Those are of the holes alone, and count the undoped crystal's own among them.", "The values without an axis are for grains of all orientations side by side.", "While one sign of carrier conducts, the coefficient depends on how the relaxation time changes with energy, and not on its length. The second set of values has scattering in proportion to the density of states, which in doped crystals missed measurements by more, nearly always falling short, and sometimes had the wrong sign.", "Doping only moves the Fermi level in the static crystal's bands, which is crude at 10²¹ per cm³. Phonon drag and polarons are left out, and whether the crystal can be so doped or so heated isn't calculated.", "The remaining notes are on the crystal's structure and ground state.", "With spin–orbit coupling a gap in r²SCAN+rVV10 is usually too narrow, so it needn't be nearer the real one than the gap without."], "caution": "Some of these results are doubtful; see the notes after them.", "values": {"net_doping_per_cm3": [1e+18, 1e+19, 1e+20, 1e+21], "seebeck_coefficient_microvolt_per_K": {"300 K": [369, 196, 89, 45], "600 K": [23, 256, 173, 85], "900 K": [-23, 69, 225, 115]}, "seebeck_coefficient_with_scattering_by_density_of_states_microvolt_per_K": {"300 K": [303, 124, 23, 0], "600 K": [60, 174, 66, 3], "900 K": [-31, 25, 99, 15]}, "seebeck_coefficient_by_axis_microvolt_per_K": {"a": {"300 K": [387, 214, 96, 46], "600 K": [9, 266, 182, 84], "900 K": [-25, 70, 232, 113]}, "c": {"300 K": [350, 174, 75, 45], "600 K": [46, 240, 155, 86], "900 K": [-19, 69, 212, 119]}}, "conductivity_over_relaxation_time_1e18_per_ohm_m_s": {"300 K": [0.065, 0.61, 4.8, 37], "600 K": [0.32, 0.59, 4.5, 34], "900 K": [1.3, 1.4, 4.2, 30]}, "conductivity_over_relaxation_time_by_axis_1e18_per_ohm_m_s": {"a": {"300 K": [0.05, 0.49, 4.7, 38], "600 K": [0.3, 0.54, 4.5, 36], "900 K": [1.3, 1.4, 4.2, 31]}, "c": {"300 K": [0.096, 0.84, 5.2, 33], "600 K": [0.35, 0.69, 4.7, 31], "900 K": [1.4, 1.4, 4.2, 28]}}, "undoped_seebeck_coefficient_microvolt_per_K": {"300 K": -26, "600 K": -38, "900 K": -33}, "undoped_seebeck_coefficient_with_scattering_by_density_of_states_microvolt_per_K": {"300 K": 161, "600 K": 17, "900 K": -38}, "undoped_seebeck_coefficient_by_axis_microvolt_per_K": {"a": {"300 K": -103, "600 K": -54, "900 K": -35}, "c": {"300 K": 83, "600 K": -11, "900 K": -29}}, "undoped_conductivity_over_relaxation_time_1e18_per_ohm_m_s": {"300 K": 0.011, "600 K": 0.32, "900 K": 1.4}, "undoped_conductivity_over_relaxation_time_by_axis_1e18_per_ohm_m_s": {"a": {"300 K": 0.0093, "600 K": 0.3, "900 K": 1.3}, "c": {"300 K": 0.013, "600 K": 0.35, "900 K": 1.4}}, "undoped_carriers_of_each_sign_per_cm3": {"300 K": 8.1e+16, "600 K": 2.8e+18, "900 K": 1.4e+19}, "fermi_level_below_the_valence_band_top_eV": {"300 K": [-0.05, 0.02, 0.14, 0.38], "600 K": [-0.1, -0.04, 0.11, 0.36], "900 K": [-0.11, -0.09, 0.06, 0.32]}, "conductivity_mass_in_electron_masses": {"300 K": [0.44, 0.46, 0.58, 0.77], "600 K": [0.54, 0.55, 0.62, 0.83], "900 K": [0.65, 0.66, 0.7, 0.93]}, "seebeck_mass_in_electron_masses": {"300 K": [0.4, 0.43, 0.67, 1.5], "600 K": [0.6, 0.62, 0.82, 1.5], "900 K": [0.87, 0.88, 0.99, 1.4]}, "highest_power_factor_over_relaxation_time_1e10_W_per_m_K2_s": {"300 K": 7.5, "600 K": 25, "900 K": 40}, "doping_at_that_power_factor_per_cm3": {"300 K": 1e+21, "600 K": 1e+21, "900 K": 8e+20}, "seebeck_coefficient_at_that_power_factor_microvolt_per_K": {"300 K": 45, "600 K": 86, "900 K": 124}, "with_a_coefficient_of_at_least_100_microvolt_per_K": {"highest_power_factor_over_relaxation_time_1e10_W_per_m_K2_s": {"300 K": 3.4, "600 K": 24}, "doping_at_that_power_factor_per_cm3": {"300 K": 7e+19, "600 K": 6e+20}, "seebeck_coefficient_at_that_power_factor_microvolt_per_K": {"300 K": 101, "600 K": 101}}, "gap_of_these_bands_eV": 0.25}, "structure": {"cell": {"a": 6.147, "c": 10.747}, "sites": [["Ge", "4a", 0, 0, 0], ["Te", "8d", 0.2611, 0.25, 0.125]], "relaxed_in": "r²SCAN+rVV10", "starting_structure": "a calculated one from the Alexandria database"}, "ground_state": {"method": "r²SCAN+rVV10", "program": "dft", "energy_above_hull_meV_per_atom": 25, "magnetic_order": "none"}, "notes_on_the_results": {"notes": ["The undoped crystal's own electrons and holes change the coefficient by 10 μV/K or more up to 10¹⁹ per cm³ at 600 K and up to 10²⁰ at 900 K, and the second set's often at heavier doping and lower temperature too. Those values, of which some even have their sign reversed, hang on the gap, and on giving electrons and holes the same relaxation time. r²SCAN usually makes a gap too narrow. HSE06 gives these bands a gap of 0.61 eV.", "The bands have a gap of 0.25 eV, against a gap of 0.42 eV without spin–orbit coupling.", "Within 0.3 eV of their top, the valence bands have maxima at Γ (one valley) and at Γ (one valley, 0.26 eV lower).", "The undoped values hang on the gap, and the coefficient above all on the assumption that electrons and holes have the same relaxation time. At 300 and 600 K the two sets disagree even in its sign, so the bands alone don't settle it. At 300 K they hold only for a perfect crystal, since a real one's defects can outnumber so few carriers.", "The highest power factor is sought among the dopings of 10¹⁷ to 10²¹ per cm³ that give the coefficient the carriers' own sign, and leave the Fermi level within 0.5 eV of the gap. At 300 K it is still rising at one of those limits. At 300 and 600 K its coefficient is under 100 μV/K in size, so the carriers' own conduction of heat would leave a poor thermoelectric.", "The remaining notes are on the crystal's structure and ground state.", "In r²SCAN+rVV10, a gap as narrow as this crystal's is often half the real one, or less."]}, "run_times": {"this_property": ["r²SCAN single point, 2 runs (6 atoms): 12 s (200 k-points) and 13 s (75 k-points) on 4 vCPUs (AMD EPYC).", "r²SCAN single point with band energies, 2 runs (6 atoms, 5×5×5 k-mesh): 10 s (bands at 6 k-points) and 29 s (bands at 70 k-points) on 4 vCPUs (AMD EPYC).", "r²SCAN+SOC single point with band energies, 3 runs (6 atoms, 5×5×5 k-mesh): from 16 s (bands at 27 k-points) to 32 s (bands at 81 k-points) on 16 vCPUs (AMD EPYC), summing to 72 s.", "r²SCAN+SOC single point with band energies (6 atoms, 5×5×5 k-mesh, bands at 3 k-points): 40 s on 4 vCPUs (AMD EPYC).", "BoltzTraP2, band interpolation and Boltzmann transport (6 atoms, 10 bands, 167 irreducible k-points): 12 s on 4 vCPUs (AMD EPYC).", "BoltzTraP2, band interpolation and search for valleys (6 atoms, 10 bands, 167 irreducible k-points): 14 s on 4 vCPUs (AMD EPYC).", "Together these used 28 vCPU-minutes."]}}